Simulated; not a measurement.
{"formula": "Y2Fe17", "space_group": "P6_3/mmc", "property": "electric field gradients and quadrupole couplings", "method": {"name": "r²SCAN", "program": "dft", "known_error": "In our tests on 74 crystals, none a known magnet or with a U, 83 quadrupole couplings lay typically 10% from the measured ones, but small ones can be far off, and in four salts with nearly degenerate d orbitals Fe's Mössbauer splittings were mostly 1.6 to 3 times too large."}, "notes": ["The gradients are for atoms at rest. Vzz is the tensor's principal value of largest size. A site's number counts its element's sites in the structure's order.", "The gradients are those of the magnetic state, whose order, uneven filling of the orbitals or slight distortion can give a site a gradient or an asymmetry that the structure's symmetry forbids. Where it makes a site's atoms differ, the largest is given.", "The remaining notes are on the crystal's structure and ground state.", "r²SCAN puts the magnetic metals Cr, Fe and Co too low in energy beside many of their compounds, so one that has been made can seem unstable, most of all where that element is among its competing phases.", "r²SCAN can give a metal moments that are too large, or that the real one lacks, and can choose the wrong order."], "caution": "Some of these results are doubtful; see the notes after them.", "structure": {"cell": {"a": 8.553, "c": 8.255}, "sites": [["Y", "2b", 0, 0, 0.25], ["Y", "2c", "1/3", "2/3", 0.25], ["Fe", "4f", "1/3", "2/3", 0.6063], ["Fe", "6g", 0.5, 0, 0], ["Fe", "12j", 0.3736, 0.0445, 0.25], ["Fe", "12k", 0.1662, 0.3324, 0.0189]], "relaxed_in": "r²SCAN", "starting_structure": "a calculated one from the Materials Project"}, "values": {"sites": {"Y1": {"Vzz_1e21_V_per_m2": 5.34, "asymmetry": 0.0}, "Y2": {"Vzz_1e21_V_per_m2": 0.25, "asymmetry": 0.0}, "Fe1": {"Vzz_1e21_V_per_m2": -0.25, "asymmetry": 0.0, "Vzz_axis": "along c (towards a neighbouring Fe)"}, "Fe2": {"Vzz_1e21_V_per_m2": 3.69, "asymmetry": 0.62, "Vzz_axis": "at 79° to its shortest bond (to Fe)"}, "Fe3": {"Vzz_1e21_V_per_m2": 5.02, "asymmetry": 0.39, "Vzz_axis": "at right angles to c"}, "Fe4": {"Vzz_1e21_V_per_m2": -6.35, "asymmetry": 0.04, "Vzz_axis": "at right angles to c"}}}, "ground_state": {"method": "r²SCAN", "program": "dft", "energy_above_hull_meV_per_atom": 12, "magnetic_order": "ferromagnetic"}, "notes_on_the_results": {"notes": ["By Löwdin's projections, Fe2's d orbitals hold 6.83 electrons, and dxy + dx²−y² − (dxz + dyz)/2 − dz² is +0.02, with z along the axis of Vzz; Fe3's d orbitals hold 6.76 electrons, and dxy + dx²−y² − (dxz + dyz)/2 − dz² is +0.13, with z along the axis of Vzz; Fe4's d orbitals hold 6.74 electrons, and dxy + dx²−y² − (dxz + dyz)/2 − dz² is −0.11, with z along the axis of Vzz. These counts move charge from anions to cations, so they compare only between sites with like neighbours, and to about 0.03 electron. A positive imbalance makes Vzz more positive, but uneven p orbitals, which aren't counted, often outweigh it.", "At Y1 and Y2, a coarser mesh of k-points may change the gradient by up to a quarter, or by 0.04 × 10²¹ V/m² where it is small."]}, "run_times": {"this_property": ["r²SCAN single point with electric field gradients, 2 runs (38 atoms, spin-polarised): 2.8 min (5×5×5 k-mesh) and 3.4 min (252 k-points) on 16 vCPUs (Intel Xeon).", "r²SCAN single point (38 atoms, 6×6×6 k-mesh, spin-polarised): 5.5 min on 16 vCPUs (Intel Xeon).", "Together these used 3.1 vCPU-hours."]}}